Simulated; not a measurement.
{"formula": "Ru2TaGe", "space_group": "I4/mmm", "property": "Bader charges", "method": {"name": "r²SCAN, with Bader's analysis of the density", "program": "our DFT code", "known_error": "In our tests on over 100 crystals, our DFT code's and VASP's mean charges of an element differed by 0.01 e in the median, and by about 0.3 e at most, in perchlorates, where our DFT code's match a calculation with all the electrons."}, "notes": ["A Bader charge is not an oxidation state: in a salt it's usually smaller, and in an alloy it also counts how the atoms share the space.", "Our own script averages the atoms' charges, and gives any maximum of the density on a bond between two like atoms of a non-metal or metalloid to those atoms.", "Electrons between the atoms, as in an electride, count as an atom's unless the density has a maximum there.", "The values leave out spin–orbit coupling."], "values": {"mean_charges_e": {"Ru": -0.72, "Ta": 1.42, "Ge": 0.03}, "mean_basin_volumes_Å3": {"Ru": 16.2, "Ta": 12.5, "Ge": 13.6}}, "structure": {"cell": {"a": 4.149, "c": 6.809}, "sites": [["Ru", "4d", 0, 0.5, 0.25], ["Ta", "2a", 0, 0, 0], ["Ge", "2b", 0, 0, 0.5]], "relaxed_in": "r²SCAN", "starting_structure": "a calculated one from the Open Quantum Materials Database"}, "ground_state": {"method": "r²SCAN", "program": "our DFT code", "energy_above_hull_meV_per_atom": 33, "magnetic_order": "none"}, "run_times": {"this_property": ["Our DFT code, r²SCAN single point with Bader charges (4 atoms, 3,888 k-points): 25 s on 4 vCPUs (AMD EPYC)."]}}